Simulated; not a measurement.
{"formula": "Rb2TbYO4", "space_group": "P-3m1", "property": "point defect", "of": {"defect": "Tb on Y's site"}, "method": {"name": "r²SCAN supercell at one k-point, searched from several starting structures in PBEsol, corrected for its size, and set against HSE06's band edges, with the 4f electrons of Tb held in the core, as many as Tb³⁺ has", "program": "VASP 6.6.1, with our DFT code for the band edges and the permittivity, and pydefect 0.10.1 for the correction", "known_error": "This sort of defect wasn't checked systematically, but donors' levels deeper than 0.1 eV were 0.4 eV from measured ones on average, and anion vacancies' 0.6 eV; any level at which the 4f shell of Tb gains or loses an electron is missing, and so is any charge that needs one; formation energies were 0.5 eV off for Schottky and Frenkel pairs, nearly all in halides, and a like calculation of neutral oxygen vacancies was 0.8 eV off."}, "notes": ["Charges from +2 to −2 were calculated, in a supercell of 72 atoms whose images lie 10.5 Å apart. There, at one mean-value k-point, away from Γ, VASP relaxed 15 defect structures with PBEsol, and then, with r²SCAN, the best at each charge that the defect held. A relaxation stops, often at its first step in the second functional, once it is predicted to gain under 4 meV more in the first or 8 meV in the second, and that gain is counted. One that runs out of steps may have up to 50 meV left. The size correction (after Kumagai and Oba) uses a static permittivity of 9.9 to 15.9 by axis.", "Aligned by the mean electrostatic potential, HSE06's valence-band top lies 0.73 eV below r²SCAN's, and its conduction-band bottom 0.26 eV above r²SCAN's, whose gap is 4.32 eV with the supercell's settings. The 4f electrons of Tb are held in the core, so any band edge, level or trapping that they would bring is left out. Unless it is said below, a deep level stays put while those edges move, so its depth changes by that edge's shift.", "The competing phases have Tb only as trivalent, so a real phase with another valence could raise the defect's least cost.", "A real Tb ion may take a hole itself, and turn tetravalent, so a state or level that has holes on other atoms may not be real.", "O₂ is taken as no richer than at 1000 K and 1 bar, and all else is at 0 K.", "An electron that might trap itself beside it wasn't sought. Only the nearest neighbours are listed, so longer bonds may be left out. HSE06 often makes so wide a gap too narrow, by a few tenths of an eV or, in the widest, by over 2 eV, so levels may lie further from one edge or both than is given, and one just inside the true gap may be missed. The edges' error also passes into the formation energies of charged states, and of those with a shallow or localised carrier.", "The remaining notes are on the crystal's structure and ground state.", "Tb is calculated as trivalent, with its 4f electrons held in the core, so their moment and levels are left out. Its PAW file is pslibrary's, regenerated with an added f projector that was set by agreement with VASP.", "Tb's filled 4f level can really lie above the anions' bands, and narrow the gap greatly.", "The gap in r²SCAN is usually too narrow, unless a real 4f level lies inside it."], "caution": "Some of these results are doubtful; see the notes after them.", "structure": {"cell": {"a": 3.489, "c": 13.017}, "sites": [["Rb", "2d", "1/3", "2/3", 0.2505], ["Tb", "1a", 0, 0, 0], ["Y", "1b", 0, 0, 0.5], ["O", "2d", "1/3", "2/3", 0.5877], ["O", "2d", "1/3", "2/3", 0.9112]], "relaxed_in": "r²SCAN", "starting_structure": "a calculated one from the Open Quantum Materials Database"}, "values": {"host_band_gap_eV": 5.31, "stable_charges": [0], "transition_levels": [], "formation_energy_with_fermi_level_at_valence_band_top_eV": {"0": 0.02}, "formation_energy_with_fermi_level_in_mid_gap_eV": 0.02, "growth_for_these_energies": {"favours_the_defect": "most", "chemical_potentials_from_elements_at_0_K_eV": {"Tb": -3.29, "Y": -3.31}, "in_equilibrium_with": ["solid RbTbO₂ (structure by analogy)"]}, "opposite_growth": {"chemical_potentials_from_elements_at_0_K_eV": {"Tb": -3.27, "Y": -3.27}, "in_equilibrium_with": ["solid RbYO₂ from the Materials Project"], "adds_to_formation_energy_eV": 0.02}}, "ground_state": {"method": "r²SCAN", "program": "our DFT code", "energy_above_hull_meV_per_atom": 0, "magnetic_order_without_4f_moments": "none"}, "notes_on_the_results": {"notes": ["At a charge of 0, it has 6 O at 2.32 Å, where Y had 6 O at 2.32 Å. At a charge of +1 the defect has the localised hole. It is shared by two O, which close from 3.05 to 2.86 Å and hold 47% and 27% of its orbital.", "The following capture's numbers are only for information, and aren't settled, since the energy of one of its two charges isn't. At a charge of +1 the defect can capture an electron from the conduction-band bottom, which frees 4.80 eV. The atoms then move, by 2.3 amu^½ Å in mass-weighted distance, and give 0.87 eV to phonons, so the emission peaks at 3.93 eV. Of that relaxation, 0.38 eV is the correction for the cell's size, mostly for the ions' polarisation beyond it. The motion and its forces are only those within the cell. By the forces that set off that motion, the phonons' mean energy is 44 meV, and so the Huang–Rhys factor is 20. That makes the band 0.46 eV wide at half its height in the cold, and 0.55 eV at 300 K. The two states' parabolas cross 4.4 eV up, which is the classical barrier to capture without light. Any error in HSE06's gap passes into these energies.", "A hole traps itself beside it by 0.50 eV, and in the perfect crystal by 0.50 eV, so the defect hardly binds it, and the energy and levels at a charge of +1 aren't counted.", "These numbers aren't settled, and are only for information. With the Fermi level at the valence-band top, the formation energy came out at 0.50 eV at a charge of +2 and −0.48 eV at +1. A localised carrier's energy is from an orbital of the distorted cell without it, and moves with its band edge from r²SCAN to HSE06. Counted from the valence-band top, the runs put the level (+1/0) at 0.50 eV."]}, "run_times": {"this_property": ["Our DFT code, r²SCAN single point (8 atoms, 98 k-points): 7 s on 4 vCPUs (Intel Xeon).", "Our DFT code, HSE06 single point with band energies (8 atoms, 54 k-points, bands at 2 k-points): 17 s on 16 vCPUs (AMD EPYC).", "Our DFT code, r²SCAN single point with band energies (8 atoms, 225 k-points, bands at 4 k-points): 11 s on 4 vCPUs (Intel Xeon).", "Our DFT code, r²SCAN DFPT Γ-point phonons, permittivity and Born charges with their ground state (8 atoms, 98 k-points, 128-point k-mesh for the field's response in a reduced basis, 576-point k-mesh for the sum of the electric susceptibility): 57 s on 16 vCPUs (AMD EPYC).", "pydefect, finite-size charge corrections, 17 runs: 2 to 7 s each on 4 vCPUs (AMD EPYC), summing to 46 s.", "Its runs, timed or not, include those on the perfect crystal, and any on an element, but not those behind its hull of competing phases."]}}